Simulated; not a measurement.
{"formula": "PtP2", "space_group": "Pa-3", "property": "Raman spectrum", "method": {"name": "harmonic modes at Γ, from force constants, Born charges and Raman tensors by perturbation theory in r²SCAN, with Placzek's formula for a powder's areas at 532 nm and 300 K, off resonance", "program": "The DFT code, with our own scripts for the modes, their symmetries and their areas", "known_error": "In our tests on 40 insulators, half of 110 measured Raman lines were met within 1.4%, and nine in ten within 7%; the line of largest area was the one that is measured strongest in 8 of 10 crystals (whose spectra we took from memory), and no efficiency was set against a measured one."}, "notes": ["Strongest means of largest area. Widths aren't calculated, and a narrow line may stand taller.", "Only a few kinds of bond are examined in naming a mode's motion, so it may also stretch others.", "The values leave out spin–orbit coupling.", "The remaining notes are on the crystal's structure and ground state.", "The gap in r²SCAN is typically 20 to 30% too narrow, by our tests."], "caution": "Some of these results are doubtful; see the notes after them.", "structure": {"cell": {"a": 5.725}, "sites": [["Pt", "4a", 0, 0, 0], ["P", "8c", 0.39, 0.39, 0.39]], "relaxed_in": "r²SCAN", "starting_structure": "a measured one from the Crystallography Open Database"}, "values": {"lines_allowed_by_symmetry": 5, "strongest_line_cm-1": 482, "strongest_line_percent_of_area": 57, "strongest_line_efficiency_1e-9_per_cm_per_sr": 12000, "total_efficiency_1e-9_per_cm_per_sr": 22000, "lines": [{"frequency_cm-1": 353, "symmetry": "Eg", "area_percent_of_strongest": 72, "kinetic_energy_and_motion": "P 100%"}, {"frequency_cm-1": 368, "symmetry": "Tg", "area_percent_of_strongest": "<1", "kinetic_energy_and_motion": "P 100%"}, {"frequency_cm-1": 434, "symmetry": "Tg", "area_percent_of_strongest": 1, "kinetic_energy_and_motion": "P 100%"}, {"frequency_cm-1": 482, "symmetry": "Ag", "area_percent_of_strongest": 100, "kinetic_energy_and_motion": "P 100%; stretches P–P"}, {"frequency_cm-1": 508, "symmetry": "Tg", "area_percent_of_strongest": 2, "kinetic_energy_and_motion": "P 100%; stretches P–P"}], "optical_modes_by_where_symmetry_allows_them": {"Raman": "Ag + Eg + 3Tg", "infrared": "5Tu", "neither Raman nor infrared": "2Au + 2Eu"}, "mean_electronic_permittivity": 17.18}, "ground_state": {"method": "r²SCAN", "program": "dft", "energy_above_hull_meV_per_atom": 0, "magnetic_order": "none"}, "notes_on_the_results": {"notes": ["The line at 353 cm⁻¹ is 72% as strong as the strongest, so the calculation's error could make them change places.", "In the vibration at 482 cm⁻¹, with the largest move of an atom taken as 0.1 Å, the first-order changes of length include +0.20 Å for P–P (2.18 Å long) and −0.02 Å for Pt–P (2.40 Å long).", "With a least direct gap of only 1.74 eV in r²SCAN, the Raman strengths are rough, and in our test a gap of 1.2 eV gave ZnO the wrong strongest line. They grow fast as a gap narrows, so any error in the gap shows in them, and a laser of 2.33 eV that is near the real gap, or above it, gives other strengths, by resonance.", "A separate calculation of its harmonic spectrum, by frozen waves, found no imaginary mode at its own wavevectors.", "The remaining notes are on the crystal's structure and ground state.", "Learned potentials relaxed some other structures of this formula and put them higher, and DFT didn't calculate them, so one may still be lower."]}, "run_times": {"this_property": ["r²SCAN DFPT Γ-point phonons, permittivity and Born charges with their ground state (12 atoms, 5×5×5 k-mesh, 8×8×8 k-mesh for the density and further k-points of its own for the field's response): 48 s on 16 vCPUs (AMD EPYC).", "r²SCAN DFPT Raman tensors and χ⁽²⁾ with their ground state (12 atoms, 4×4×4 k-mesh, 9×9×9 k-mesh for the density and further k-points of its own for the field's response): 98 s on 16 vCPUs (AMD EPYC).", "Together these used 39 vCPU-minutes."]}}